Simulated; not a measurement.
{"formula": "Sc3ZrFe", "space_group": "Pnma", "property": "plasma frequency and Fermi velocity", "method": {"name": "r²SCAN", "program": "The DFT code and BoltzTraP2 26.3.1", "known_error": "In our tests on 28 metals, its plasma frequencies missed the measured ones by 13% in the median and were mostly too high, most of all in the magnets Fe and FeSn, at 1.7 and 2.6 times the measured."}, "notes": ["BoltzTraP2 interpolated the bands from 383 irreducible k-points. The sums over the Fermi surface are at 300 K, without spin–orbit coupling. The plasma frequency is Drude's, unscreened. All electrons are taken to have one mean free path λ, which isn't calculated. Correlations that make electrons heavier are left out.", "These are the figures of the magnetic order that is given, and can change much with that order.", "The remaining notes are on the crystal's structure and ground state.", "r²SCAN puts the magnetic metals Cr, Fe and Co too low in energy beside many of their compounds, so one that has been made can seem unstable, most of all where that element is among its competing phases.", "r²SCAN can give a metal moments that are too large, or that the real one lacks, and can choose the wrong order."], "structure": {"cell": {"a": 5.762, "b": 9.071, "c": 8.026}, "sites": [["Sc", "4c", 0.2086, 0.25, 0.0388], ["Sc", "8d", 0.1191, 0.0297, 0.3345], ["Zr", "4c", 0.2321, 0.25, 0.6379], ["Fe", "4a", 0, 0, 0]], "relaxed_in": "r²SCAN", "starting_structure": "a calculated one from the Alexandria database"}, "values": {"plasma_frequency_eV": 1.51, "rms_fermi_velocity_1e5_m_per_s": 1.6, "resistivity_times_mean_free_path_1e-16_ohm_m2": 37.8, "lowest_plasma_frequency_eV": 1.1, "highest_plasma_frequency_eV": 2.01, "resistivity_times_mean_free_path_along_best_axis_1e-16_ohm_m2": 21.9, "resistivity_times_mean_free_path_along_worst_axis_1e-16_ohm_m2": 63.1}, "ground_state": {"method": "r²SCAN", "program": "dft", "energy_above_hull_meV_per_atom": 169, "magnetic_order": "antiferromagnetic"}, "notes_on_the_results": {"notes": ["The plasma frequency is 2.01 eV along a, 1.23 along c and 1.10 along b, with a root mean square of 1.51. On their own k-mesh, these sums have 0.71 states per eV and atom at the Fermi level.", "The resistivity times λ is 21.9 × 10⁻¹⁶ Ω m² along a, 56.1 along c and 63.1 along b, with a harmonic mean of 37.8."]}, "run_times": {"this_property": ["r²SCAN single point with band energies, 5 runs (20 atoms, 210 k-points, spin-polarised): from 2.4 min (bands at 63 k-points) to 4.3 min (bands at 144 k-points) on 16 vCPUs (Intel Xeon), summing to 16 min.", "BoltzTraP2, band interpolation and Boltzmann transport, 3 runs (20 atoms): from 4 s (22 bands, 63 irreducible k-points) to 5 s (24 bands, 144 irreducible k-points) on 4 vCPUs (AMD EPYC), summing to 13 s.", "Together these used 4.2 vCPU-hours."]}}